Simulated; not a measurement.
{"formula": "Bi2MnTe4", "space_group": "R-3m", "property": "the electronic and static permittivities, Born charges and optical vibrations at Γ", "method": {"name": "the dielectric response, starting from the crystal as relaxed in r²SCAN+rVV10", "program": "our DFT code", "in_general": "Perturbation theory gives the electronic permittivity and, except in most magnets, the Born charges. Where it can't take the ground state's functional, another stands in. Harmonic vibrations give the ions' part. Against measurements, r²SCAN's electronic permittivity was typically 5% off (HSE06's 2%), at worst 31% high or 66% low, and the top frequency 3%. Across 120 crystals, r²SCAN's static permittivity was typically 4% off below 20, and 21% above. Our DFT code gives the electrons' response and force constants. A repeat uses VASP. Our own scripts take slopes where runs give only forces or Berry phases, impose symmetry and sum rules, find the modes, and apply Gonze and Lee's formulas."}, "caution": "Some of these results are doubtful; see the notes after them.", "structure": {"cell": {"a": 4.311, "c": 41.716}, "sites": [["Bi", "6c", 0, 0, 0.4217], ["Mn", "3a", 0, 0, 0], ["Te", "6c", 0, 0, 0.1299], ["Te", "6c", 0, 0, 0.2963]], "relaxed_in": "r²SCAN+rVV10", "starting_structure": "a measured one from the Crystallography Open Database"}, "values": {"electronic_permittivity": null, "static_permittivity": null, "refractive_index": null, "birefringence": null, "lowest_optical_vibration_at_Γ_in_cm⁻¹": null, "highest_vibration_at_Γ_without_the_longitudinal_shift_in_cm⁻¹": null, "highest_vibration_at_Γ_with_the_longitudinal_shift_in_cm⁻¹": null}, "notes_on_the_results": {"notes": ["Our DFT code calculated the vibrations at Γ and the Born charges in r²SCAN+rVV10, from the forces and the Berry phases with atoms moved, for the relaxed crystal, in its magnetic order. Perturbation theory here doesn't take that functional with spin, so the electronic permittivity is PBEsol+U's, on the same structure. HSE06 gave no electronic permittivity. The response to a field didn't converge with the k-points of our usual mesh, and no finer one was run. So PBEsol stood in, with a U of 3.9 eV on Mn. In our tests PBEsol+U's value was 8 to 34% above HSE06's in seven magnets, so it doesn't compare well with another crystal's in HSE06.", "This tool's values are printed only as calculated, and are too unsure to count as results. The response to a field didn't converge with the k-points of our usual mesh, and a run on a finer one gave no result. Our DFT code puts the error of ε∞ at 2.2.", "Electronic permittivity ε∞, with the ions held: 23.02 in the plane of a and b and 18.55 along c, with a mean of 21.53. Well below the gap and above the vibrations, the mean gives a refractive index of 4.640, and the birefringence is 0.491, with the lower index for a field along c.", "Born charges in e, as means over directions: Bi +5.08 (principal values +2.79, +6.23 and +6.23), Mn +3.55 (principal values +2.97, +3.83 and +3.83), Te1 −2.76 (principal values −3.67, −3.67 and −0.93), Te2 −4.10 (principal values −4.48, −4.48 and −3.34).", "Static permittivity, with the ions free and the cell held: 66.3 in the plane of a and b and 24.8 along c, with a mean of 52.5. Of the 31.0 that the ions add to the mean, 16.2 comes from the vibration at 55 cm⁻¹ (kinetic energy 55% Te and 36% Bi) and 11.5 from that at 95 cm⁻¹ (60% Te, 24% Mn and 16% Bi). The polar vibrations' mean frequency, weighted by what each adds and taken over inverse squares, is 67 cm⁻¹.", "Optical vibrations at Γ, without the longitudinal shift, in cm⁻¹: 29 (×2), 47, 55* (×2), 71 (×2), 86*, 95* (×2), 109 (×2), 121, 128* (×2), 137*, 153, 158*. Those marked * are infrared-active. The lowest one's kinetic energy is 66% Bi and 34% Te, and the highest one's 50% Mn, 27% Te and 23% Bi. With the field that a long polar wave brings, the highest frequency in any direction is 160 cm⁻¹, and that vibration's kinetic energy is 76% Mn and 18% Te.", "For comparison, the crystal was relaxed again and calculated wholly in PBEsol, with a U of 3.9 eV on Mn, without dispersion forces. Its volume there is 2.6% smaller. That gives a mean electronic permittivity of 25.19 and a static one of 58.1, with the lowest vibration at 31 cm⁻¹."], "on_the_method": {"caveats": ["This tool's values are printed only as calculated, and are too unsure to count as results.", "Our DFT code calculated the vibrations at Γ and the Born charges in r²SCAN+rVV10, from the forces and the Berry phases with atoms moved, for the relaxed crystal, in its magnetic order. Perturbation theory here doesn't take that functional with spin, so the electronic permittivity is PBEsol+U's, on the same structure. HSE06 gave no electronic permittivity. The response to a field didn't converge with the k-points of our usual mesh, and no finer one was run. So PBEsol stood in, with a U of 3.9 eV on Mn. In our tests PBEsol+U's value was 8 to 34% above HSE06's in seven magnets, so it doesn't compare well with another crystal's in HSE06."]}}, "run_times": {"this_calculation": ["Our DFT code, r²SCAN+rVV10 finite-difference Γ-point phonons with their ground state (14 atoms, 49 k-points, spin-polarised): 12 min on 16 vCPUs (Intel Xeon).", "Our DFT code, r²SCAN+rVV10 single point with Berry-phase polarisation, 8 runs (14 atoms, 9×9×9 k-mesh, spin-polarised): 6.2 to 20 min each on 32 vCPUs, summing to 1.9 h.", "Our DFT code, HSE06 single point (14 atoms, 25 k-points, spin-polarised): 2.4 min on 16 vCPUs (AMD EPYC).", "Our DFT code, HSE06 DFPT permittivity and Born charges with their ground state (14 atoms, 25 k-points, spin-polarised): 50 min on 32 vCPUs (Intel Xeon).", "Our DFT code, PBEsol+U single point, 2 runs (14 atoms, spin-polarised): 28 s (100 k-points) and 36 s (49 k-points) on 4 vCPUs (Intel Xeon).", "Our DFT code, PBEsol+U single point (14 atoms, 200 k-points, spin-polarised): 21 s on 16 vCPUs (Intel Xeon).", "Our DFT code, PBEsol+U single point with band energies, 4 runs (14 atoms, 100 k-points, spin-polarised): from 13 s (bands at 26 k-points) to 29 s (bands at 27 k-points) on 16 vCPUs, summing to 79 s.", "Our DFT code, PBEsol+U single point with band energies (14 atoms, 100 k-points, bands at 6 k-points, spin-polarised): 33 s on 4 vCPUs (Intel Xeon).", "Our DFT code, PBEsol+U DFPT permittivity and Born charges with their ground state, 2 runs (14 atoms, spin-polarised): 17 min (100 k-points, 576-point k-mesh for the field's response in a reduced basis) and 24 min (392 k-points) on 32 vCPUs (AMD EPYC).", "Our DFT code, PBEsol+U relaxation, 2 runs (14 atoms, spin-polarised): 13 s (100 k-points, 3 steps) and 41 s (49 k-points, 9 steps) on 16 vCPUs (AMD EPYC).", "Our DFT code, PBEsol+U DFPT Γ-point phonons, permittivity and Born charges with their ground state (14 atoms, 100 k-points, spin-polarised): 55 min on 32 vCPUs (AMD EPYC).", "Together these used 142 vCPU-hours."]}}